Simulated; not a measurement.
{"formula": "Pd8AuBi2", "space_group": "Imm2", "property": "relaxed structure and formation energy", "method": {"name": "r²SCAN", "program": "dft", "known_error": "On alloys and other crystals with few anions or none in our tests, it missed measured formation enthalpies by 0.05 eV per atom and volumes by 1.5% on average. Its competing phases and elements may have used any of our builds. Put on one zero, their energies agreed within 0.13 meV per atom in nine of ten, but about one magnetic run in fifty ended in another state."}, "notes": ["A learned potential took the relaxation's first steps, and DFT finished it. No distortion of lower symmetry was looked for, except any that an order of spins or orbitals brings, so the crystal may be unstable against one.", "The values with spin–orbit coupling rest on a further run, with no atom moved. All the others leave it out. In our tests on four compounds of Pb, formation energies lay 0.12 eV per atom below measured enthalpies on average without the coupling, and 0.03 below with it.", "The hull is built from a list of measured and predicted phases of these elements, in the same method. Most of those were relaxed by a learned potential and then loosely by DFT, which in a few left the potential's cell as it was.", "In our tests the cohesive energies of 22 transition metals missed by 0.4 eV per atom on average, and a compound carries its elements' errors in proportion.", "Without spin–orbit coupling, which lowers free atoms of Tl, Pb, Bi and Po, the cohesive energy is too high.", "The states at the Fermi level are averaged over about 0.1 eV.", "A label such as Pd1 counts that element's sites, in the structure's order.", "The formation energy is relative to fcc Pd (ferromagnetic in r²SCAN, unlike the real metal; the moments lower that metal by about 10 meV per Pd atom), fcc Au and rhombohedral Bi."], "structure": {"cell": {"a": 4.408, "b": 12.781, "c": 6.773}, "sites": [["Pd", "2a", 0, 0, 0], ["Pd", "2b", 0, 0.5, 0.2104], ["Pd", "4d", 0, 0.1556, 0.7066], ["Pd", "4d", 0, 0.1929, 0.2189], ["Pd", "4d", 0, 0.3523, 0.9354], ["Au", "2a", 0, 0, 0.4203], ["Bi", "4d", 0, 0.3483, 0.4945]], "relaxed_in": "r²SCAN", "before_relaxation": {"source": "a calculated one from the Alexandria database", "space_group": "Imm2", "cell": {"a": 4.456, "b": 12.893, "c": 6.83}, "sites": [["Pd", "2a", 0, 0, 0], ["Pd", "2b", 0, 0.5, 0.211], ["Pd", "4d", 0, 0.1555, 0.7067], ["Pd", "4d", 0, 0.1938, 0.2199], ["Pd", "4d", 0, 0.3518, 0.936], ["Au", "2a", 0, 0, 0.4194], ["Bi", "4d", 0, 0.3491, 0.497]]}}, "values": {"formation_energy_eV_per_atom": -0.153, "energy_above_hull_meV_per_atom": 60, "cohesive_energy_eV_per_atom": 3.86, "band_gap_eV": 0.0, "states_at_fermi_level_per_eV_per_atom": 0.52, "unenhanced_sommerfeld_coefficient_mJ_per_K2_per_mol_of_atoms": 1.22, "density_g_per_cm3": 12.76, "volume_Å3_per_atom": 17.34, "magnetic_order": "none", "formation_energy_with_spin_orbit_eV_per_atom": -0.114, "band_gap_with_spin_orbit_eV": 0.0, "states_at_fermi_level_with_spin_orbit_per_eV_per_atom": 0.54, "dimensions_of_bonding": 3, "is_polar": true, "nearest_neighbours_Å": {"Pd–Pd": 2.65, "Pd–Bi": 2.73, "Pd–Au": 2.78}, "neighbours": {"Pd1": "6 Pd (2 at 2.81, 2 at 2.88 and 2 at 2.95 Å), 1 Au at 2.85 Å and 4 Bi at 2.94 Å", "Pd2": "8 Pd (2 at 2.65, 2 at 2.95 and 4 at 2.97 Å), 2 Bi at 2.73 Å and 2 Au at 2.95 Å [cuboctahedron]", "Pd3": "1 Au at 2.78 Å, 8 Pd at 2.81 to 2.97 Å and 3 Bi (1 at 2.85 and 2 at 2.94 Å)", "Pd4": "6 Pd at 2.71 to 2.94 Å, 3 Bi at 2.73 Å and 1 Au at 2.82 Å", "Pd5": "7 Pd at 2.65 to 2.95 Å, 2 Au at 2.90 Å and 1 Bi at 2.99 Å", "Au": "11 Pd at 2.78 to 2.95 Å", "Bi": "10 Pd at 2.73 to 2.99 Å"}, "shortest_distances_of_other_pairs_Å": {"Bi–Bi": 3.88}, "lowest_mixture_of_other_formulas": [{"formula": "Pd12AuBi3", "space_group": "P4/mmm", "share_of_atoms": 0.783, "formation_energy_eV_per_atom": -0.215, "structure_is_from": "Alexandria"}, {"formula": "Pd5Au2Bi", "space_group": "I4/mmm", "share_of_atoms": 0.168, "formation_energy_eV_per_atom": -0.19, "structure_is_from": "Alexandria"}, {"formula": "Pd5Bi2", "space_group": "C2/m", "share_of_atoms": 0.049, "formation_energy_eV_per_atom": -0.256, "structure_is_from": "the Materials Project"}], "energy_above_that_mixture_meV_per_atom": 60}, "notes_on_the_results": {"notes": ["Another structure of this formula, one from Alexandria in space group C2/m, lies 26 meV per atom below the crystal. That structure has a formation energy of −0.178 eV per atom and 17.1 Å³ per atom, and is listed with 11 atoms in its primitive cell. On its own mesh of k-points, that structure's gap is zero in r²SCAN.", "No lower state came from starting with parallel spins."]}, "run_times": {"relaxation_and_ground_state": ["The learned potential PET-MAD, first guess at the structure, which DFT may not use (11 atoms): 10 s on 4 vCPUs (AMD EPYC).", "r²SCAN single point, 5 runs (11 atoms): from 41 s (48 k-points, spin-polarised) to 1.9 min (480 k-points) on 4 vCPUs (Intel Xeon), summing to 6.2 min.", "r²SCAN relaxation (11 atoms, 192 k-points, 5 steps): 12 s on 16 vCPUs (Intel Xeon).", "r²SCAN single point with band energies (11 atoms, 243 k-points, bands at 193 k-points): 32 s on 16 vCPUs (Intel Xeon).", "r²SCAN single point with density of states (11 atoms, 135 k-points, 1,080-point k-mesh for the density of states): 34 s on 16 vCPUs (Intel Xeon).", "r²SCAN+SOC single point with density of states (11 atoms, 135 k-points, 1,080-point k-mesh for the density of states): 3.0 min on 16 vCPUs (Intel Xeon).", "Together these used 94 vCPU-minutes."]}}